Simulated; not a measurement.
{"film": "amorphous In–Zn oxide (In:Zn = 2:1)", "defect": "an oxygen vacancy", "series": "Oxygen vacancies in amorphous In–Zn oxide (In:Zn = 2:1), from site to site", "method": "Plane-wave PAW DFT in our DFT code, at the one k-point (¼, ¼, ¼) and at the film's own fixed lattice. r²SCAN found the structures, with the middle of a smooth cutoff at 330 eV in the searches and then at 540 eV. HSE06, DD-PBE0 and HISS are single points at those structures, at 510 eV. DD-PBE0 has 1/ε∞ = 0.246 of exact exchange, by the film's calculated ε∞, and HISS is a double range-separated hybrid. An even number of electrons was relaxed without spin, and then tested for a lower magnetic state in r²SCAN, but in the hybrids only at saddles with a narrow gap. \"HSE06, relaxed\" is no single point, but has each structure converged again in HSE06. At each charge DFT relaxed starting structures about the site, and for a full shell that stayed there a learned potential proposed more. The lowest form at the site was taken, which needn't be the lowest in the cell. Where hops were searched, it then settled, step by step, into any lower minimum that it reaches with its electrons kept, either over less than 0.2 eV or, if that minimum is no hop away, by a way no higher than its lowest hop. Values are for the settled form unless they say otherwise. A vacancy lies at that O site of the perfect film which is left over when all O are matched to those by the least movement, so it can move while trapped electrons stay on some of the same metals. An ionised one often settles at another site, and its main level then includes that move. Annealing, which wasn't done, would let an ionised one find lower sites and the glass close up further about it, and so raise its levels. A formation energy has the Fermi level at the conduction edge, counts O from ½O₂ and H from ½H₂ at rest, and has Kumagai and Oba's correction for a charge's images. A level (q/q′) is the Fermi level at which those charges tie. Levels are counted from the same method's conduction edge in the perfect cell, with its atoms at rest, so a negative one is in the gap and a positive one in the band. That edge is at Γ, from a 2×2×2 mesh. Electrons that spread over more than a quarter of the atoms are the band's, and give no value. Atoms' shares and charges, lengths and harmonic wavenumbers are r²SCAN's. A free energy adds the ideal gas and three modes for each atom that comes or goes, and no other change in the film's vibrations or edges. To see whether the glass itself had relaxed, each full shell's form was undone, with any missing O put back in the best of up to 25 holes. A form one hop away wasn't, and may include such a gain. It's the end of one of the lowest few hops, and others may end lower. In, Ga and Zn count as bonded to O within 2.65, 2.35 and 2.5 Å, and to H within 2.45, 2.2 and 2.25. A bond to O is broken or made if it passes that by 0.15 Å on both sides. Coordinates are in Å from the O, the vacant site, the H or the middle of two H.", "film's_making": "The film is modelled by 8 cubic, periodic and stoichiometric cells of 168 atoms, with no surface and no hydrogen of their own. A learned potential cooled each from a melt, at 30 K/ps from 1,900 to 700 K, at no pressure. Most compositions were cooled more slowly, but those like this one then tend to crystallise. r²SCAN relaxed the cells to zero pressure, though a cube keeps a shear stress of about 1 GPa, and aged them: it put a vacancy (neutral, and +2) or a proton at each O, or a hydride beside each metal atom, relaxed, undid that and relaxed again, and kept any form that was over 0.04 eV lower with no O–O or metal–metal bond. A wider search can still find lower ones. A sputtered or ALD film isn't made so, and its structure may differ.", "known_errors": "At 34 sites r²SCAN's search was repeated with twice the effort and another seed. Of their 60 forms, 49 kept their energy within 0.05 eV. Seven came out lower, by up to 0.4 eV (about 30% of r²SCAN's gap), and four higher, by up to 0.75. Forms in five compositions were relaxed again in cells eight times as large, in r²SCAN at the lower cutoff and with no new search. Some bare vacancies then gave their electrons to the band, and fell by 0.4 to 1.5 eV (30% of r²SCAN's gap or more), so the small cell can hold forms that a film wouldn't. They were all three neutral ones whose filled level lay within 0.3 eV of the conduction edge, three of 13 from there to 0.7, and seven of nine at +1 within 0.6, but none of 13 deeper forms. With electrons kept at the defect, 39 levels moved by 0.05 eV (root mean square; 4% of that gap), and 81 formation energies by 0.06, but 20 others, in which more than five atoms move over 0.5 Å, by 0.18 (15%). At the same structures, 16 r²SCAN levels differed in VASP by 0.04 eV, and 40 formation energies by 0.07 (root mean squares; 3 and 5% of the gap). From each method's conduction edge, 29 levels lay on average 0.57 eV higher in r²SCAN than in the RPA with G₀W₀'s edge, and 0.40 higher in HSE06 (19 and 14% of G₀W₀'s gap). DD-PBE0's and HISS's differed from the RPA's by 2 and 5% of it (root mean squares), though their gaps are 17% wider. Where the ionised vacancy barely stays at its site, how far it settles depends on the search. ", "lab_check": "We found no measured thermodynamic level or formation energy of this defect in an amorphous film, so those and their trends with composition are unchecked. In crystalline ZnO, each method makes the vacancy deep, with no stable +1 charge, as is observed. Its filled level's depth there was 32% (1.0 eV) less than its absorption peak's energy in HSE06, which misses our bar of 0.8 eV, and 9 to 11% less in DD-PBE0 and HISS. With no bar set, 53 neutral vacancies' filled levels in amorphous InGaZnO₄ were compared with the mean optical depths of states in two sorts of transistor, which were put down to vacancies only by comparison with DFT. On average HSE06's were 17 and 31% too shallow, DD-PBE0's 36 and 13% too deep, and HISS's within 15%. HSE06's gap of amorphous InGaZnO₄ is 21% under measured ones, and DD-PBE0's and HISS's are 8 to 9% over.", "cell": {"atoms": "In48 Zn24 O96", "side_Å": 13.08, "film's_density_g/cm³": 6.48}, "site": "cell 8, site 105 (In4), an O that was chosen at random, apart from its cell's others", "that_O_in_the_perfect_film": {"its_metals_(and_how_many_O_each_has)": "In at 2.05 Å (6 O), In at 2.10 Å (6 O), In at 2.20 Å (6 O), In at 2.34 Å (6 O)", "Bader_charge_e": -1.3, "electron's_potential_energy_over_the_mean_at_O_eV": 0.71, "atoms_within_3.5_Å_xyz": "O 0.00 0.00 0.00; In -0.18 -1.50 -1.39; In -1.24 1.32 1.07; In 1.90 -0.36 1.06; In 0.85 1.61 -1.48; O 0.49 0.78 2.39; O 1.79 -1.91 -0.59; O 2.58 0.92 -0.44; O 0.07 0.13 -2.78; O -0.32 2.76 -0.23; O -2.39 -1.59 -0.73; O -2.08 -0.32 2.19; O 0.12 -2.15 2.38; In -1.90 -2.30 1.25; O -2.90 1.52 -0.38; O -0.52 -3.41 -0.04"}, "cell's_gap_eV": {"r²SCAN": 0.83, "HSE06": 1.89, "DD-PBE0": 2.54, "HISS": 2.77, "HSE06, relaxed": 1.99}, "calculated_static_permittivity_in_the_correction": 14.2, "charges": [{"charge": "+2", "starting_structures": "27", "film's_change": {"furthest_move": "O by 0.53 Å", "move_over_0.5_Å": "1 O"}, "atoms_within_3.5_Å_xyz": "In -0.18 -1.52 -1.38; O 0.53 0.59 2.14; In -1.37 1.35 1.22; O -0.11 0.33 -2.33; O 1.67 -1.79 -0.44; In 2.23 -0.39 1.14; O -0.42 2.57 -0.12; In 1.00 1.94 -1.45; O 2.50 0.83 -0.49; O -2.25 -1.50 -0.68; O -2.09 -0.38 2.17; O 0.14 -2.24 2.39; O -2.96 1.49 -0.27; In -1.90 -2.41 1.28; O -0.50 -3.43 -0.05", "formation_energy_eV": {"r²SCAN": 1.18, "HSE06": 1.28, "DD-PBE0": 1.87, "HISS": 2.29, "HSE06, relaxed": 1.35}, "of_which_the_images'_correction_in_r²SCAN_eV": 0.4}, {"charge": "+1", "starting_structures": "3, of which 3 gave electrons to the conduction band", "no_form": "r²SCAN found none here, and the hybrids weren't tried."}, {"charge": "0", "starting_structures": "70, of which 55 gave electrons to the conduction band and 3 went to another place or bonding", "trapped_electrons": {"of_the_highest_filled_level": "In with 4 O has 18% (and gains 0.66 e), In with 5 O has 6% (and gains 0.21 e)", "closest_of_those_metals": "In–In at 3.13 Å, against 3.30 in the perfect film"}, "film's_change": {"furthest_move": "O by 1.63 Å", "move_over_0.5_Å": "4 O, 1 Zn and 1 In", "bonds_broken": "3 In–O and 1 Zn–O", "bonds_made": "2 In–O and 1 Zn–O"}, "atoms_within_3.5_Å_xyz": "In -0.25 -1.45 -1.36; In -1.24 1.29 0.92; O 0.62 0.63 2.18; O 1.65 -1.70 -0.47; In 2.24 -0.29 1.06; O -0.45 0.33 -2.46; O 2.26 1.09 -0.47; In 0.57 1.96 -1.54; O -2.34 -1.52 -0.68; O -2.06 -0.33 2.08; O 0.10 -2.22 2.40; In -1.94 -2.40 1.28; O -2.89 1.61 -0.51; O -0.51 -3.38 -0.06", "trapped_electrons'_Kohn–Sham_level_eV": {"r²SCAN": 0.11, "HSE06": -0.17, "DD-PBE0": -0.74, "HISS": -0.38, "HSE06, relaxed": -0.48}, "formation_energy_eV": {"r²SCAN": 3.08, "HSE06": 2.96, "DD-PBE0": 3.0, "HISS": 3.62, "HSE06, relaxed": 2.9}}], "level_(+2/0)_from_the_conduction_edge_eV": {"r²SCAN": 0.95, "HSE06": 0.84, "DD-PBE0": 0.57, "HISS": 0.67, "HSE06, relaxed": 0.78}, "stable_charge_at_the_conduction_edge,_before_any_hop": {"r²SCAN": "+2", "HSE06": "+2", "DD-PBE0": "+2", "HISS": "+2", "HSE06, relaxed": "+2"}, "those_methods_agree_on_it": true, "notes": ["At charge 0, in r²SCAN and HSE06, the highest filled level lies over the conduction edge or within 0.3 eV of it, so in a larger cell the band may take its electrons.", "At charge 0, r²SCAN's search found a way under 0.2 eV high on which it gives electrons to the conduction band.", "At charge 0, the first starts gave no form, so further ones moved metals or an O by 1 to 3 Å, and how fast this one arises is unknown.", "At charge 0, a start in which the vacancy went to another site lay 0.2 eV lower in the search.", "At charge 0, the film doesn't go back once the defect is undone, but in r²SCAN stays 0.47 eV over where it began."], "note_on_the_runs": "A run of rough relaxations has up to four, with the time of all and the steps of the longest.", "run_times": ["rough r²SCAN relaxations of a search, in our DFT code, 37 runs (167 to 168 atoms): 63 to 2,243 s each on 4 vCPUs (AMD EPYC, Intel Xeon).", "relaxations with a learned potential, and not DFT, 2 runs (167 atoms): 4 to 5 s each on one shared H100.", "r²SCAN relaxation and single point, in our DFT code, 4 runs (167 to 168 atoms): 157 to 268 s each on 8 vCPUs (AMD EPYC).", "single points in HSE06, DD-PBE0, HISS, with the search for lower states, in our DFT code, 2 runs (167 to 168 atoms): 43 to 52 s each on one H200.", "HSE06 relaxation and single point, in our DFT code, 2 runs (167 to 168 atoms): 20 to 22 s each on one H200.", "rough r²SCAN relaxations of a search, in our DFT code (167 atoms): 64 s on 8 vCPUs (AMD EPYC).", "single points in HSE06, DD-PBE0, HISS, with the search for lower states, in our DFT code (167 atoms): 53 s on one H100.", "HSE06 relaxation and single point, in our DFT code (167 atoms): 22 s on one H100.", "the molecule O₂ in each method, in our DFT code (2 atoms): 246 s on 8 vCPUs (AMD EPYC).", "r²SCAN force constants by finite differences, in our DFT code (168 atoms): 219 s on 8 vCPUs (AMD EPYC).", "single points in r²SCAN, HSE06, DD-PBE0, HISS, with the search for lower states, in our DFT code (168 atoms): 125 s on one H200.", "single points in HSE06, with the search for lower states, in our DFT code (168 atoms): 38 s on one H200."]}